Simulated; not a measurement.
{"series": "TiCpCl3* + Al(CH3)3* → Al(CH3)3Cl* + TiCpCl2* (Cp is cyclopentadienyl, C5H5), on the clean faces of conductors", "what_changes": "the face", "about": "These values are gathered from the members' own records, and the series may have further members that aren't given here. A pair of members is compared in the methods that have both. The methods disagree on it if two put it in opposite orders, each by more than any stated margin, and it's otherwise too close to tell if one is within that margin. Signs are counted likewise. A percentage is null where the mean size is within the margin. Agreement between methods doesn't show that they're right.", "quantities": [{"quantity": "the reaction's energy, in eV", "methods_and_checks": ["Plane-wave PAW DFT. rev-vdW-DF2 made the structures and vibrations, from starts that learned potentials proposed, and r²SCAN+rVV10, optB88-vdW and RPBE are single points on those structures. optB88-vdW is close kin to rev-vdW-DF2, so their agreement shows little, and RPBE has no dispersion, so it binds large fragments too weakly. A star marks what is adsorbed. Each fragment is alone in its cell on a clean face, where a film that grows is crowded and rough. Energies are electronic, with no zero-point energy unless they say so. Against 9 binding energies of H, O and small molecules on Ru, Rh and Ir, derived from measurements, the mean absolute error was 0.33 eV (29% of the mean size) in rev-vdW-DF2, 0.49 (43%) in r²SCAN+rVV10, 0.33 (29%) in optB88-vdW and 0.29 (25%) in RPBE. In rev-vdW-DF2, all of them were too strong. RPBE's error is mostly that of NH₃ and two alkanes, which it binds too weakly or not at all. In rev-vdW-DF2, 7 differences between them of over 0.2 eV (0.61 on average) were 25% off, and 100% had the right sign. So rev-vdW-DF2 missed our pass mark (0.2 eV and 25%, with differences under 50% off and 85% right in sign). Trends between faces are barely tested. No measured case had a halogen, a precursor or a large ligand, or was on Mo or a compound. In all 26 whole reactions that were checked against tabulated enthalpies (of metal halides, carbonyls and RuO₄), all four methods put the way from the gaseous precursor to the film too far uphill, by a mean 1.6 to 1.9 eV a molecule (47% to 57% of the mean size). Their spread doesn't show this error, and how it's shared among the steps is unknown."], "members": [{"member": "Al₃Ti(110)", "note": "TiCpCl3* is taken as it lands from the gas, with no full bond from its Ti to the slab. A form with one may be much lower, and may be the one in which it lands on another face. TiCpCl3* has a moment in r²SCAN+rVV10 that differs from rev-vdW-DF2's by over 2 μB, so that energy may include the slab's own magnetism. TiCpCl2* has a moment in r²SCAN+rVV10 that differs from rev-vdW-DF2's by over 2 μB, so that energy may include the slab's own magnetism.", "rev-vdW-DF2": -0.61, "r²SCAN+rVV10": -0.5, "optB88-vdW": -0.62, "RPBE": -0.39}, {"member": "γ-TiAl(110)", "note": "TiCpCl3* is taken as it lands from the gas, with no full bond from its Ti to the slab. A form with one may be much lower, and may be the one in which it lands on another face. TiCpCl3* has a moment, but r²SCAN+rVV10 would make the whole slab a magnet. So that method ran without spin, and its energy includes rev-vdW-DF2's change with spin, of -0.10 eV. TiCpCl3* has a moment in RPBE that differs from rev-vdW-DF2's by over 2 μB, so that energy may include the slab's own magnetism. TiCpCl2* has a moment, but r²SCAN+rVV10 would make the whole slab a magnet. So that method ran without spin, and its energy includes rev-vdW-DF2's change with spin, of -0.02 eV. TiCpCl2* has a moment in RPBE that differs from rev-vdW-DF2's by over 2 μB, so that energy may include the slab's own magnetism.", "r²SCAN+rVV10": -0.6, "RPBE": -0.42}]}, {"quantity": "the barrier, as the rise from the reactants to the highest of them, the top and the products, in eV", "methods_and_checks": ["Plane-wave PAW DFT. rev-vdW-DF2 made the structures and vibrations, from starts that learned potentials proposed, and r²SCAN+rVV10, optB88-vdW and RPBE are single points on those structures. optB88-vdW is close kin to rev-vdW-DF2, so their agreement shows little, and RPBE has no dispersion, so it binds large fragments too weakly. A star marks what is adsorbed. Each fragment is alone in its cell on a clean face, where a film that grows is crowded and rough. Energies are electronic, with no zero-point energy unless they say so. Against 15 barriers of small molecules on Ru, Rh, Ir and NiAl, derived from measurements (three are those of functionals that match molecular beams, one of them RPBE), the mean absolute error was 0.41 eV (46% of the mean size) in rev-vdW-DF2, 0.50 (55%) in r²SCAN+rVV10, 0.35 (39%) in optB88-vdW and 0.16 (18%) in RPBE. On average rev-vdW-DF2 put the 7 from the gas 0.56 eV (77%) too low, the 5 splittings on the surface 0.29 eV (31%) too low and the 3 recombinations 0.28 eV (22%) too high. In rev-vdW-DF2, 29 differences between them of over 0.2 eV (0.87 on average) were 58% off, and 86% had the right sign. So rev-vdW-DF2 missed our pass mark (0.2 eV and 25%, with differences under 50% off and 85% right in sign). RPBE met it. Trends between faces are barely tested. No measured case had a halogen, a precursor or a large ligand, or was on Mo or a silicide. In all 26 whole reactions that were checked against tabulated enthalpies (of metal halides, carbonyls and RuO₄), all four methods put the way from the gaseous precursor to the film too far uphill, by a mean 1.6 to 1.9 eV a molecule (47% to 57% of the mean size). Their spread doesn't show this error, and how it's shared among the steps is unknown."], "members": [{"member": "Al₃Ti(110)", "note": "On the lowest proposed path DFT couldn't converge this step's saddle, so the barrier is only an estimate, which may be too high or too low. TiCpCl3* is taken as it lands from the gas, with no full bond from its Ti to the slab. A form with one may be much lower, and may be the one in which it lands on another face. TiCpCl3* has a moment in r²SCAN+rVV10 that differs from rev-vdW-DF2's by over 2 μB, so that energy may include the slab's own magnetism. TiCpCl2* has a moment in r²SCAN+rVV10 that differs from rev-vdW-DF2's by over 2 μB, so that energy may include the slab's own magnetism. ", "r²SCAN+rVV10": 0.75, "optB88-vdW": 0.65, "RPBE": 1.01}, {"member": "γ-TiAl(110)", "note": "On the lowest proposed path DFT couldn't converge this step's saddle, so the barrier is only an estimate, which may be too high or too low. TiCpCl3* is taken as it lands from the gas, with no full bond from its Ti to the slab. A form with one may be much lower, and may be the one in which it lands on another face. TiCpCl3* has a moment, but r²SCAN+rVV10 would make the whole slab a magnet. So that method ran without spin, and its energy includes rev-vdW-DF2's change with spin, of -0.10 eV. TiCpCl3* has a moment in RPBE that differs from rev-vdW-DF2's by over 2 μB, so that energy may include the slab's own magnetism. TiCpCl2* has a moment, but r²SCAN+rVV10 would make the whole slab a magnet. So that method ran without spin, and its energy includes rev-vdW-DF2's change with spin, of -0.02 eV. TiCpCl2* has a moment in RPBE that differs from rev-vdW-DF2's by over 2 μB, so that energy may include the slab's own magnetism. The top has a moment, but r²SCAN+rVV10 would make the whole slab a magnet. So that method ran without spin, and its energy includes rev-vdW-DF2's change with spin, of -0.05 eV. The top has a moment in RPBE that differs from rev-vdW-DF2's by over 2 μB, so that energy may include the slab's own magnetism. ", "rev-vdW-DF2": 0.27, "r²SCAN+rVV10": 0.31, "optB88-vdW": 0.3, "RPBE": 0.87}]}]}